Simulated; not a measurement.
{"step": "Ir(CH2CHCH2)(CO)3* → Ir(CO)3* + CH2CHCH2*", "face": "IrSi(011)", "about": "Part of a network of reactions for the thermal atomic layer deposition of IrSi on itself. The slab was cut from the crystal at rev-vdW-DF2's lattice (a = 5.556, b = 3.295, c = 6.265 Å), and is 7.4 Å thick, with its lowest 50% of atoms held and Si outermost. In rev-vdW-DF2 it had the lowest surface energy, by only 1 to 3%, of 38 endings of 9 low-index faces that aren't polar, each in its smallest cell, at chemical potentials midway between those of the film's equilibria with its two neighbouring solids. In rev-vdW-DF2's tests of this slab with Cl, CO and an adatom, a finer k-mesh than the energies' moved an energy of adsorption by up to 0.03 eV (1.6%), and more held layers by 0.07 eV (4.1%), where the percentages are of those energies' mean size.", "method": "Plane-wave PAW DFT in our DFT code. rev-vdW-DF2 made the structures and vibrations, from starts that learned potentials proposed, and r²SCAN+rVV10, optB88-vdW and RPBE are single points on those structures. optB88-vdW is close kin to rev-vdW-DF2, so their agreement shows little, and RPBE has no dispersion, so it binds large fragments too weakly. A star marks what is adsorbed. Each fragment is alone in its cell on a clean face, where a film that grows is crowded and rough. Energies are electronic, with no zero-point energy unless they say so. The slab is Ir48Si48, with its lowest 48 atoms held, in a cell of 1.57 nm² by 25 Å, with a dipole correction. Its k-mesh is 2×2 shifted for structures and 2×2 shifted for energies, which are extrapolated from a Gaussian smearing of 0.2 eV. Each energy had a search for lower electronic states. rev-vdW-DF2's also tested for a magnet, and the other methods have spin only where it found one. Wavenumbers are with the slab held still, so by the reduced mass the stretch of a bond to one of its atoms is too low, by up to about half where that atom is much the lighter. Reactants and products are each at their lowest found, and apart, from runs that aren't among those timed here. For a metal complex that any cycle doses, a whole silane, H2, O2, O3 and N2O, that is only among the forms in which it lands from the gas. Free molecules and solids were relaxed in rev-vdW-DF2 too, in cells and meshes of their own, and each method has one cutoff for them and the slab. Atoms count as bonded within 1.22 times the sum of their covalent radii plus 0.1 Å, and hollows of different stacking aren't told apart.", "search": "The learned potential PET-MAD began 32 scans, and refined the lowest, which it also tried at 24 other places. Another learned potential climbed from 32 copies of the lowest tops. DFT tried 2 of the lowest paths, and a lower one may exist. Moves between sites and conformers are taken to be faster than the step. One calculator jumped between all these structures, which is the likely cause of any warning on its trajectory's energy.", "known_errors": ["Against 15 barriers of small molecules on Ru, Rh, Ir and NiAl, derived from measurements (three are those of functionals that match molecular beams, one of them RPBE), the mean absolute error was 0.41 eV (46% of the mean size) in rev-vdW-DF2, 0.50 (55%) in r²SCAN+rVV10, 0.35 (39%) in optB88-vdW and 0.16 (18%) in RPBE. On average rev-vdW-DF2 put the 7 from the gas 0.56 eV (77%) too low, the 5 splittings on the surface 0.29 eV (31%) too low and the 3 recombinations 0.28 eV (22%) too high. In rev-vdW-DF2, 29 differences between them of over 0.2 eV (0.87 on average) were 58% off, and 86% had the right sign. So rev-vdW-DF2 missed our pass mark (0.2 eV and 25%, with differences under 50% off and 85% right in sign). RPBE met it. Trends between faces are barely tested. No measured case had a halogen, a precursor or a large ligand, or was on Mo or a silicide.", "In all 26 whole reactions that were checked against tabulated enthalpies (of metal halides, carbonyls and RuO₄), all four methods put the way from the gaseous precursor to the film too far uphill, by a mean 1.6 to 1.9 eV a molecule (47% to 57% of the mean size). Their spread doesn't show this error, and how it's shared among the steps is unknown.", "A random 162 steps were searched again on PET-MAD alone, about three times as hard and from another seed. In rev-vdW-DF2 its top was over 0.1 eV lower (about 14% of a typical barrier) in 24, and that much higher in 11. Only 10 of the lower ones were converged saddles that lead to the products, and those were at most 0.5 eV lower.", "As a test of the program alone, VASP made r²SCAN+rVV10 single points on the same structures for 1099 steps of smaller fragments without spin. Its barriers differed from our DFT code's by a mean 0.004 eV (0.6% of their mean size), and by at most 0.03."], "outcome": "The top is a saddle that was converged on DFT's forces, with a negative curvature along its mode. DFT relaxations from its two sides gave the structures before and after it. Those could stop at 0.05 eV/Å, so either may be a shelf and no true minimum.", "top_above_the_reactants_eV": {"rev-vdW-DF2": 0.3, "r²SCAN+rVV10": 0.35, "optB88-vdW": 0.23, "RPBE": 0.08, "range": "0.27 eV, 112% of their mean size (0.12 eV without RPBE)"}, "top_above_the_free_molecule_eV": {"rev-vdW-DF2": -2.63, "r²SCAN+rVV10": -3.19, "optB88-vdW": -2.59, "RPBE": -0.94, "range": "2.25 eV, 96% of their mean size (0.60 eV without RPBE)", "signs": "agree"}, "reaction_energy_eV": {"rev-vdW-DF2": -1.07, "r²SCAN+rVV10": -1.21, "optB88-vdW": -0.89, "RPBE": -1.1, "range": "0.32 eV, 30% of their mean size (0.32 eV without RPBE)", "signs": "agree"}, "rates": {"about": "By transition-state theory, at kT/h over the highest in free energy of the top and the two sides, with no tunnelling, diffusion or count of equivalent paths. Where two fragments meet, a constant is per site, and is to be multiplied by both coverages. The adsorbate's atoms vibrate harmonically on a rigid slab, with imaginary modes and those under 50 cm⁻¹ raised to that, which understates the entropy of what is loosely bound.", "°C": [200, 300, 400], "forward": {"rev-vdW-DF2_zero_point_change_to_the_top_eV": -0.04, "rev-vdW-DF2_prefactor_over_the_top_at_300_°C_per_s": "2.7e+13", "log10_rate_constant_per_s": {"rev-vdW-DF2": [10.6, 11.1, 11.5], "r²SCAN+rVV10": [10.1, 10.7, 11.2], "optB88-vdW": [11.4, 11.8, 12.1], "RPBE": [12.9, 13.0, 13.1], "range": [2.8, 2.3, 1.9], "range_without_RPBE": [1.3, 1.1, 0.9]}}, "backward": {"rev-vdW-DF2_zero_point_change_to_the_top_eV": 0.0, "rev-vdW-DF2_prefactor_over_the_top_at_300_°C_per_s": "5.5e+13", "log10_rate_constant_per_s": {"rev-vdW-DF2": [-1.0, 1.6, 3.5], "r²SCAN+rVV10": [-3.0, 0.0, 2.1], "optB88-vdW": [1.7, 3.9, 5.4], "RPBE": [1.0, 3.3, 4.9], "range": [4.7, 3.9, 3.3], "range_without_RPBE": [4.7, 3.9, 3.3]}}, "from_the_gas": {"about": "Of an ideal gas that is trapped at every collision, and then either leaves or takes this step, on 15 sites a nm².", "collisions_per_site_and_s_at_10_Pa": [4500.0, 4100.0, 3800.0], "log10_chance_per_collision": {"rev-vdW-DF2": [0.0, 0.0, 0.0], "r²SCAN+rVV10": [0.0, 0.0, 0.0], "optB88-vdW": [0.0, 0.0, 0.0], "RPBE": [0.0, 0.0, -0.4], "range": [0.0, 0.0, 0.4], "range_without_RPBE": [0.0, 0.0, 0.0]}}}, "in_rev-vdW-DF2": {"apart": {"Ir(CH2CHCH2)(CO)3*": "Ir to 1 Ir and 1 Si; C to 1 Si; C to 1 Ir; O to 1 Si", "Ir(CO)3*": "Ir to 4 Ir and 2 Si; C to 1 Ir (×2); O to 1 Si", "CH2CHCH2*": "C to 1 Si (×2); C to 1 Ir"}, "along_the_path": {"before": {"eV_against_the_top_on_the_structures_mesh": -0.3, "parting_Ir1–C2_Å": 2.24, "bonded": "Ir to 1 Ir and 1 Si; C to 1 Si; C to 1 Ir; O to 1 Si"}, "top": {"eV_against_the_top_on_the_structures_mesh": 0.0, "parting_Ir1–C2_Å": 2.99, "bonded": "Ir to 1 Ir and 1 Si; C to 1 Si; C to 1 Ir and 1 Si; O to 1 Si"}, "after": {"eV_against_the_top_on_the_structures_mesh": -0.88, "parting_Ir1–C2_Å": 4.8, "bonded": "Ir to 4 Ir and 2 Si; C to 1 Si; C to 1 Ir (×2); O to 1 Si"}}, "at_the_top": {"bonds_to_the_slab_Å": {"Ir1–Si(s)": [2.49], "Ir1–Ir(s)": [2.83], "C7–Si(s)": [1.93], "C14–Ir(s)": [1.96], "C14–Si(s)": [2.42], "O15–Si(s)": [1.85]}, "own_bonds_Å": {"C2–C5": 1.35, "C5–C7": 1.49, "Ir1–C10": 1.89, "C10–O11": 1.16, "Ir1–C12": 1.88, "C12–O13": 1.15, "Ir1–C14": 2.05, "C14–O15": 1.29}, "bader_charge_e": -1.38, "bader_charges_e": {"Ir1": 0.32, "C2": -0.06, "C5": -0.03, "C7": -0.61, "C10": 0.89, "O11": -1.09, "C12": 0.98, "O13": -1.1, "C14": 0.42, "O15": -1.27}, "work_function_eV": {"clean": 4.95, "with_it": 4.82}, "d_band_centre_of_the_bonded_atoms_when_clean_eV": -2.11, "largest_move_of_a_slab_atom_Å": 0.24, "wavenumbers_cm-1": "43i 37 52 68 71 86 101 104 117 148 181 184 252 360 394 401 409 425 459 480 490 509 524 528 674 736 747 906 917 971 1025 1077 1162 1284 1295 1379 1414 1589 1969 2023 2927 2980 3005 3050 3137", "structure_Å": "Ir1 0.00 0.00 1.75; C2 1.65 1.60 3.67; H3 1.80 0.71 4.28; H4 0.86 2.29 3.99; C5 2.47 1.91 2.65; H6 2.30 2.87 2.13; C7 3.56 1.06 2.10; H8 4.54 1.58 2.17; H9 3.65 0.09 2.62; C10 1.14 -1.23 2.63; O11 1.85 -1.84 3.31; C12 -1.49 -0.44 2.82; O13 -2.45 -0.77 3.36; C14 -0.84 1.76 1.11; O15 -0.85 2.96 1.60; Ir(s) 1.04 0.50 -0.83; Si(s) 0.71 -1.70 0.08; Si(s) 3.30 0.86 0.20; Ir(s) -1.61 1.40 -0.66; Si(s) -1.40 3.88 0.09"}}, "run_times": ["a search for a fragment's poses with the learned potential PET-MAD (111 atoms): 1,327 s on 16 vCPUs (AMD EPYC).", "a search for a step's saddles with the learned potential PET-MAD (111 atoms): 1,799 s on 16 vCPUs (AMD EPYC).", "rev-vdW-DF2 search for a saddle and its ends in our DFT code, with the learned potential PET-MAD choosing the steps, 2 runs (111 atoms): 744 to 3,309 s each on 16 vCPUs (AMD EPYC, Intel Xeon).", "rev-vdW-DF2 relaxation of a slab in our DFT code (96 atoms): 55 s on 16 vCPUs (AMD EPYC).", "rev-vdW-DF2 single point on a slab in our DFT code, with a search for lower electronic states, 3 runs (96 to 111 atoms): 29 to 300 s each on 16 vCPUs (AMD EPYC).", "r²SCAN+rVV10 single point on a slab in our DFT code, with a search for lower electronic states, 2 runs (96 to 111 atoms): 116 to 239 s each on 16 vCPUs (AMD EPYC).", "optB88-vdW single point on a slab in our DFT code, with a search for lower electronic states, 2 runs (96 to 111 atoms): 31 to 50 s each on 16 vCPUs (AMD EPYC).", "RPBE single point on a slab in our DFT code, with a search for lower electronic states, 2 runs (96 to 111 atoms): 21 to 33 s each on 16 vCPUs (AMD EPYC).", "searches for saddles and their ends with a learned potential, and not DFT (111 atoms): 40 s on one shared H100.", "rev-vdW-DF2 force constants of an adsorbate by finite differences in our DFT code, 3 runs (111 atoms): 596 to 883 s each on 16 vCPUs (AMD EPYC)."]}